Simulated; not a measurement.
{"material": "amorphous Hf₅₄Al₄₆ oxide", "nominal_atomic_percent": {"Al": 16.61, "Hf": 19.49, "O": 63.9}, "how_its_cells_were_made": "The learned potential PET-MAD-S 1.6 cooled 6 melts of about 97 atoms (starting temperature 4100 to 4400 K) at 90 to 98 K/ps, with its pressure corrected to DFT's, to 45% of their starting temperature, and then to 300 K in a few ps. VASP, in r²SCAN+rVV10 without spin, then relaxed each glass's atoms and volume at 0 K. Springs kept the hot anions from pairing. So fast a quench leaves more disorder than a real glass has, and the composition may really crystallise or unmix.", "cell": "Number 5 of 6. One cell's values scatter about the glass's.", "atoms_in_the_cell": {"Al": 16, "Hf": 19, "O": 62}, "structure": {"method": "A learned potential's quench, last relaxed in r²SCAN+rVV10 by our DFT code.", "cubic_cell_side_angstrom": 10.309, "positions_angstrom": {"Al": [[5.34, 7.8, 5.78], [9.2, 9.62, 3.46], [7.99, 3.01, 6.34], [1.94, 2.87, 2.13], [9.12, 4.69, 0.97], [8.28, 7.58, 5.05], [1.2, 0.92, 4.41], [0.19, 1.71, 8.87], [0.46, 3.53, 6.07], [6.99, 8.89, 0.49], [4.81, 1.73, 2.06], [4.4, 5.15, 7.4], [8.95, 1.33, 1.14], [5.94, 5.21, 10.13], [8.61, 3.84, 8.77], [3.74, 9.27, 3.19]], "Hf": [[1.7, 9.03, 7.91], [7.35, 6.86, 8.4], [6.83, 1.45, 9.29], [10.18, 7.96, 0.23], [5.98, 6.71, 3.03], [4.06, 7.92, 0.12], [4.99, 3.66, 4.4], [2.7, 6.67, 4.91], [1.59, 0.03, 1.45], [3.31, 2.01, 6.77], [6.3, 0.54, 4.48], [3.08, 5.33, 1.93], [1.48, 5.13, 9.36], [0.06, 6.0, 3.43], [4.98, 9.73, 7.85], [7.94, 3.47, 3.44], [3.69, 2.79, 9.86], [8.75, 10.14, 6.59], [10.3, 6.36, 6.78]], "O": [[1.62, 2.22, 5.58], [6.04, 7.95, 7.44], [4.05, 3.89, 6.24], [2.17, 3.81, 0.57], [7.17, 3.05, 7.95], [7.78, 9.34, 4.79], [3.93, 5.37, 3.91], [10.18, 9.29, 1.81], [9.34, 3.39, 4.98], [9.45, 7.87, 3.71], [9.15, 6.03, 5.19], [2.56, 6.47, 0.2], [2.0, 2.15, 8.56], [5.48, 9.48, 9.9], [7.67, 4.85, 10.18], [3.67, 3.04, 2.81], [3.54, 8.34, 8.5], [6.63, 6.96, 4.94], [0.05, 0.08, 7.88], [0.33, 1.21, 0.33], [4.45, 6.83, 1.81], [0.95, 1.62, 2.81], [1.3, 4.43, 2.73], [5.48, 2.07, 0.43], [10.22, 6.22, 1.09], [8.65, 5.44, 7.78], [1.17, 5.35, 5.16], [2.29, 10.04, 3.69], [6.18, 2.27, 3.22], [6.81, 3.83, 5.28], [8.8, 3.03, 1.64], [6.27, 4.75, 2.95], [8.76, 8.02, 6.82], [7.1, 0.04, 7.89], [10.08, 4.2, 9.8], [0.96, 4.7, 7.42], [4.14, 6.58, 6.39], [4.35, 7.95, 4.18], [3.06, 1.49, 1.07], [8.32, 8.07, 9.8], [1.92, 6.93, 3.08], [3.25, 9.09, 1.5], [4.59, 4.46, 0.57], [5.86, 5.35, 8.32], [3.0, 10.3, 7.03], [5.99, 7.01, 10.13], [7.7, 0.21, 0.43], [10.13, 10.3, 4.96], [1.44, 9.18, 9.97], [0.59, 7.08, 8.72], [4.71, 1.56, 8.32], [1.48, 7.78, 6.3], [9.68, 2.75, 7.38], [4.68, 1.7, 5.26], [5.02, 0.13, 2.88], [3.31, 4.49, 8.62], [8.45, 0.8, 2.87], [6.95, 8.14, 2.09], [8.68, 5.21, 2.67], [8.72, 2.1, 9.57], [5.32, 9.6, 5.81], [7.7, 1.37, 5.72]]}}, "density": {"method": "The volume that VASP's r²SCAN+rVV10 gave after the learned potential's quench.", "known_error": "It was 4% from the measured density (root mean square) in 45 oxide glasses and dense films.", "g_per_cm3": 7.3}, "thermal_conductivity": {"method": "Calculated by the harmonic theory of Allen and Feldman, in r²SCAN+rVV10 without spin, by our plane-wave PAW DFT code. That relaxed the cell's atoms again at its volume, to 0.003 eV/Å, and found its force constants by perturbation theory, at 500 eV and Γ. They were interpolated to 4×4×4 wavevectors, with the long-ranged forces of the Born charges. A mode's diffusivity sums its couplings to the others by the heat flux, and we gave that sum's delta function a Gaussian's standard deviation of 1.4 meV, which is four spacings of the lower half of the modes. The modes have Bose–Einstein statistics, and the structure is frozen at every temperature. Anharmonicity, the long free paths of sound waves, any electrons' heat and a film's interfaces are left out.", "known_error": "It usually reads low, and it failed its check on films. For about 55 bulk oxide glasses at room temperature, it gave a median 0.8 of the measured value, and 0.65 to 1.1 for eight in ten. About a quarter of those were measured as diffusivities, which we multiplied by our own heat capacities. For 19 oxide and nitride films the median was 0.8 too, but that range was 0.5 to 1.6, and it predicted the changes between one laboratory's films no better than assuming none. In–Zn and In–Ga–Zn oxides read 0.45 to 0.75, and no oxide of Hf or Zr could be checked. Other temperatures are nearly unchecked, and the cold values can be much lower still, as Si₃N₄'s was at 100 K.", "at_300_k_w_per_m_k": 0.9, "along_x_y_and_z_at_300_k_w_per_m_k": [0.879, 0.878, 0.943], "by_temperature_w_per_m_k": {"100 K": 0.374, "150 K": 0.555, "200 K": 0.703, "250 K": 0.816, "300 K": 0.9, "400 K": 1.01, "500 K": 1.07, "600 K": 1.11}}, "dielectric_response": {"method": "Perturbation theory in r²SCAN+rVV10 by our DFT code, on a shifted 2×2×2 mesh, with the ions' part from the harmonic modes at Γ. One soft mode can dominate that part in a cell.", "known_error": "These weren't themselves checked against measurements. In 356 oxide cells both constants were a median 2% above those of a method in VASP, whose static constant erred by about 25% against measured oxides. That one was 1.6 to 1.8 times too high for five of nine films with much La or Zr, and only 0.4 to 0.6 of the four highest measured constants, those of Nb₂O₅, SrTa₂O₆, LaLuO₃ and a bismuth borate.", "electronic_dielectric_constant": 3.85, "static_dielectric_constant": 15.6, "mean_born_charges_e": {"Al": 3.01, "Hf": 4.83, "O": -2.26}}, "run_times": ["r²SCAN+rVV10 relaxation, perturbation theory with a field and Allen–Feldman sums in our DFT code (97 atoms): 562 s on 16 vCPUs (AMD EPYC)."]}